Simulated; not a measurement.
{"formula": "LuHCl", "space_group": "R-3m", "property": "electron–phonon coupling and superconductivity", "method": {"name": "Harmonic phonons and their coupling to the electrons by linear response in r²SCAN, without spin–orbit coupling, and then the isotropic Eliashberg equations, with an assumed μ* of 0.13, the conventional value (arXiv:cond-mat/9604124), which we take at the phonons' root mean square energy", "program": "dft", "known_error": "In our tests on 39 superconductors it gave 0.3 to 5.5 times the measured transition temperature, and typically 1.3 times, on 20 its λ was typically 1.5 times the value inferred from experiment, and a few metals that hardly superconduct, or don't, got transitions of up to 12 K."}, "notes": ["The mesh of phonons stands for a supercell 12 Å wide. The electrons' smearing of 0.4 eV, with which the phonons were calculated, can hide a weak charge-density wave. For the sums over the Fermi surface, the phonons and their coupling were interpolated onto a much denser mesh.", "A transition temperature of zero means that none was found down to 0.1 K."], "caution": "Some of these results are doubtful; see the notes after them.", "structure": {"cell": {"a": 3.61, "c": 26.827}, "sites": [["Lu", "6c", 0, 0, 0.1182], ["H", "6c", 0, 0, 0.1969], ["Cl", "6c", 0, 0, 0.3891]], "relaxed_in": "r²SCAN+rVV10", "starting_structure": "a calculated one from the Materials Project"}, "values": {"electron_phonon_coupling_lambda": 0.2, "lambda_by_the_element_that_moves": {"Lu": 0.14, "H": 0.01, "Cl": 0.05}, "three_lowest_branches_share_of_lambda_percent": 23, "most_strongly_coupled_share_of_the_zone_that_gives_half_of_lambda_percent": 6, "superconducting_temperature_K": 0.0, "superconducting_temperature_at_other_mu_star_K": {"0.10": 0, "0.16": 0}, "superconducting_temperature_anisotropic_K": 0.0, "sommerfeld_coefficient_with_phonon_enhancement_mJ_per_K2_per_mol_of_formula_units": 1.6, "states_of_both_spins_at_fermi_level_per_eV_per_atom": 0.19, "plasma_energy_eV": 1.5, "root_mean_square_fermi_speed_1e6_m_per_s": 0.29, "coupling_weighted_logarithmic_mean_phonon_energy_meV": 12, "coupling_weighted_root_mean_square_phonon_energy_meV": 36, "lambda_times_mean_square_phonon_energy_meV2": 260, "phonon_energy_below_which_half_of_lambda_lies_meV": 11, "highest_phonon_energy_meV": 150}, "ground_state": {"method": "r²SCAN+rVV10", "program": "dft", "energy_above_hull_meV_per_atom": 0, "magnetic_order": "none"}, "notes_on_the_results": {"notes": ["The values aren't for the structure given, but for the one to which it relaxes again in r²SCAN without dispersion forces, where its volume is 4.5% larger and its cell's proportions change by 3%.", "The density of states is averaged over much less than 0.1 eV, and a mean over that range differs from it.", "With an eighth of the points on the mesh for the Fermi surface, λ comes out 5% higher. The full mesh's density of states is within 3% of the converged one. The phonons' own mesh wasn't refined. At q = (0, 0, 1.5) and q = (0.5, 0, 0.5) in the reciprocal axes of the cell that is given, where a distortion would double the primitive cell, the phonons are merely interpolated, so an instability there could be missed.", "The Fermi level lies on a narrow peak, where the density of states is 40% above its mean over about 0.2 eV either way. The smeared phonons don't feel that peak, and scattering would wash it out, so λ may be too high."]}, "run_times": {"this_property": ["r²SCAN single point (6 atoms, 100 k-points): 7 s on 4 vCPUs (Intel Xeon).", "r²SCAN relaxation (6 atoms, 432 k-points, 7 steps): 22 s on 4 vCPUs (Intel Xeon).", "r²SCAN relaxation (6 atoms, 1,024 k-points, 3 steps): 7 s on 16 vCPUs (AMD EPYC).", "r²SCAN DFPT electron–phonon coupling with its ground state, Boltzmann resistivity and Eliashberg equations (6 atoms, 432 k-points, 16-point q-mesh, 8,192-point fine k- and q-mesh): 8.9 min on 60 vCPUs (Intel Xeon).", "Together these used 9.0 vCPU-hours."]}}